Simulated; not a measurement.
{"formula": "CsSc2Br6", "space_group": "C2/m", "property": "relaxed structure and formation energy", "method": {"name": "r²SCAN+rVV10", "program": "dft"}, "notes": ["A learned potential took the relaxation's first steps, and DFT finished it. No distortion of lower symmetry was looked for, except any that an order of spins or orbitals brings, so the crystal may be unstable against one.", "The hull is built from a list of measured and predicted phases of these elements, in the same method. Most of those were relaxed by a learned potential and then loosely by DFT, which in a few left the potential's cell as it was.", "In our tests the cohesive energies of 22 transition metals missed by 0.4 eV per atom on average, and a compound carries its elements' errors in proportion.", "A label such as Br1 counts that element's sites, in the structure's order.", "The formation energy is relative to bcc Cs, hcp Sc (ferromagnetic in r²SCAN+rVV10, unlike the real metal; the moments lower that metal by about 40 meV per Sc atom) and solid Br₂.", "Its gap is called direct or indirect in the zone of the magnetic cell, which is twice as large as the crystal's primitive cell and folds its bands.", "Without a U, the gap in r²SCAN+rVV10 of a compound with moments on an open d shell can be several times too narrow.", "r²SCAN+rVV10 can choose the wrong magnetic order, or give one to a crystal that really has none."], "values": {"formation_energy_eV_per_atom": -1.922, "energy_above_hull_meV_per_atom": 41, "cohesive_energy_eV_per_atom": 3.93, "band_gap_eV": 0.77, "gap_is_direct": false, "least_direct_gap_eV": 0.8, "density_g_per_cm3": 3.52, "volume_Å3_per_atom": 36.76, "magnetic_order": "antiferromagnetic", "kind_of_order_is_decided_in_this_method": true, "net_moment_μB_per_formula_unit": 0.0, "dimensions_of_bonding": 3, "is_polar": false, "nearest_neighbours_Å": {"Sc–Br": 2.66, "Cs–Br": 3.54}, "neighbours": {"Cs": "6 Br (4 at 3.54 and 2 at 3.62 Å)", "Sc": "6 Br (2 at 2.66, 2 at 2.67 and 2 at 2.76 Å) and 1 Sc at 3.50 Å [ScBr₆ octahedron, angles 82 to 98°]", "Br1": "2 Sc at 2.66 Å (82° apart) and 1 Cs at 3.62 Å", "Br2": "2 Sc at 2.67 and 2.76 Å (98° apart) and 1 Cs at 3.54 Å"}, "lowest_mixture_of_other_formulas": [{"formula": "Cs3Sc2Br9", "space_group": "P6_3/mmc", "share_of_atoms": 0.518, "formation_energy_eV_per_atom": -2.08, "structure_is_from": "the Materials Project"}, {"formula": "ScBr2", "space_group": "R3m", "share_of_atoms": 0.333, "formation_energy_eV_per_atom": -1.782, "structure_is_from": "Alexandria"}, {"formula": "ScBr3", "space_group": "R-3", "share_of_atoms": 0.148, "formation_energy_eV_per_atom": -1.954, "structure_is_by_analogy": true}], "energy_above_that_mixture_meV_per_atom": 41}, "structure": {"cell": {"a": 6.8, "b": 11.551, "c": 8.437, "beta": 93.12}, "sites": [["Cs", "2a", 0, 0, 0], ["Sc", "4h", 0, 0.3486, 0.5], ["Br", "4i", 0.3724, 0, 0.7086], ["Br", "8j", 0.164, 0.1761, 0.3235]], "relaxed_in": "r²SCAN+rVV10", "before_relaxation": {"source": "a calculated one from the Alexandria database", "space_group": "P-31m", "cell": {"a": 6.957, "c": 8.388}, "sites": [["Cs", "1a", 0, 0, 0], ["Sc", "2d", "1/3", "2/3", 0.5], ["Br", "6k", 0.3662, 0, 0.3116]]}}, "notes_on_the_results": {"notes": ["The crystal's relaxation began in space group P-31m with 9 atoms in the primitive cell, and didn't keep that symmetry.", "Through its 6 Br, Sc shares edges with 3 Sc. That count leaves out Cs.", "No other structure of this formula was found to lie lower."], "on_the_method": {"known_error": "On compounds with a large volume per atom in our tests, it missed measured formation enthalpies by 0.06 eV per atom and volumes by 1.7% on average. Its competing phases and elements may have used any of our builds. Put on one zero, their energies agreed within 0.13 meV per atom in nine of ten, but about one magnetic run in fifty ended in another state."}}, "run_times": {"relaxation_and_ground_state": ["The learned potential PET-MAD, first guess at the structure, which DFT may not use (9 atoms): 10 s on 4 vCPUs (Intel Xeon).", "r²SCAN+rVV10 single point, 10 runs: from 6 s (9 atoms, 48 k-points, spin-polarised) to 20 s (18 atoms, 48 k-points, spin-polarised, light settings) on 4 vCPUs, summing to 2.4 min.", "r²SCAN+rVV10 single point, 3 runs (18 atoms, spin-polarised, light settings): from 5 s (48 k-points) to 31 s (50 k-points) on 16 vCPUs, summing to 47 s.", "r²SCAN+rVV10 single point (9 atoms, 144 k-points, spin-polarised): 3 s on one H100 GPU.", "r²SCAN+rVV10 relaxation, 5 runs (spin-polarised): from 8 s (18 atoms, 60 k-points, 2 steps) to 21 s (9 atoms, 150 k-points, 6 steps) on 16 vCPUs, summing to 75 s.", "r²SCAN+rVV10 relaxation (18 atoms, 36 k-points, spin-polarised, 7 steps): 5 s on one H100 GPU.", "r²SCAN+rVV10 single point, 4 runs (spin-polarised, light settings): from 51 s (9 atoms, 48 k-points) to 99 s (18 atoms, 48 k-points) on 4 vCPUs (Intel Xeon), summing to 4.5 min.", "r²SCAN+rVV10 single point (18 atoms, 48 k-points, spin-polarised, light settings): 33 s on 16 vCPUs (Intel Xeon).", "r²SCAN+rVV10 single point with band energies, 2 runs (18 atoms, 60 k-points, spin-polarised): 20 s (bands at 79 k-points) and 77 s (bands at 83 k-points) on 16 vCPUs.", "Together these used 95 vCPU-minutes and 8 s of an H100."]}}